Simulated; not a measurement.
{"formula": "SiC", "space_group": "P6_3mc", "property": "doping limits", "method": {"name": "r²SCAN supercells of the charged native defects, at one k-point, corrected for their size, and set against HSE06's band edges", "program": "VASP 6.6.1, with our DFT code for the band edges and the permittivity, and pydefect 0.10.1 for the correction", "known_error": "Where two crystals' limits differed by 0.75 eV or more, the one with the lower value had reached the higher measured carrier density in 26 of 26 p-type pairs, mostly against three oxides, and 36 of 47 n-type ones, and in wide gaps the limits can be too hopeful by 0.7 eV or more."}, "notes": ["A limit is the Fermi level at which the first of these native defects costs nothing, and says nothing of whether a dopant dissolves or is shallow.", "Aligned by the mean electrostatic potential, HSE06's valence-band top lies 0.49 eV below r²SCAN's, and its conduction-band bottom 0.03 eV above r²SCAN's, whose gap is 2.35 eV with the supercell's settings. HSE06 can make a gap this wide too narrow, and both limits too hopeful. In our tests the limits were up to 0.7 eV too hopeful in main-group oxides and nitrides, and the gaps fell shortest in salts, while those of titanates and a tantalate were about right. The chemical potentials are bounded by the crystal's competing phases, calculated in our DFT code with r²SCAN at 0 K. Any lower form of its own formula is ignored.", "The remaining notes are on the crystal's structure and ground state.", "The gap in r²SCAN is typically 20 to 30% too narrow, by our tests."], "caution": "The crystal's structure or ground state is in some doubt; see the notes after the results.", "structure": {"cell": {"a": 3.078, "c": 40.289}, "sites": [["Si", "2a", 0, 0, 0], ["Si", "2a", 0, 0, 0.125], ["Si", "2a", 0, 0, 0.2501], ["Si", "2b", "1/3", "2/3", 0.0625], ["Si", "2b", "1/3", "2/3", 0.3125], ["Si", "2b", "1/3", "2/3", 0.4376], ["Si", "2b", "1/3", "2/3", 0.6876], ["Si", "2b", "1/3", "2/3", 0.8751], ["C", "2a", 0, 0, 0.0469], ["C", "2a", 0, 0, 0.1719], ["C", "2a", 0, 0, 0.297], ["C", "2b", "1/3", "2/3", 0.1095], ["C", "2b", "1/3", "2/3", 0.3594], ["C", "2b", "1/3", "2/3", 0.4844], ["C", "2b", "1/3", "2/3", 0.7346], ["C", "2b", "1/3", "2/3", 0.9221]], "relaxed_in": "r²SCAN", "starting_structure": "a calculated one from the Materials Project"}, "values": {"host_band_gap_eV": 2.87, "p_type_limit_above_valence_band_eV": null, "n_type_limit_below_conduction_band_eV": null, "growth_for_these_limits": "the best for each doping"}, "ground_state": {"method": "r²SCAN", "program": "our DFT code", "energy_above_hull_meV_per_atom": 0, "magnetic_order": "none"}, "notes_on_the_results": {"notes": ["The limits are from vacancies of Si and C; interstitial Si and C. Of the sites of Si and C, only three each were calculated. Net charges are in brackets, with any spin. With its electrons paired, each is taken at its usual charges, or, if it has none, at growing charges of both signs, up to one that is too great for it, and beyond 4 only as far as its ions' full charges lead. Unpaired electrons are tried where one of those states has a level for them. A listed state needn't be the defect's stable one anywhere in the gap, and at a high charge may include carriers that the host traps beside it. The supercell has 288 atoms, and its images lie 9.2 Å apart. There, at one mean-value k-point, away from Γ, VASP relaxed 49 defect structures with PBEsol, and then, with r²SCAN, each defect's best at each charge that it held. A relaxation stops, often at its first step in the second functional, once it is predicted to gain under 4 meV more in the first or 8 meV in the second, and that gain is counted. One that runs out of steps may have up to 50 meV left. The size correction (after Kumagai and Oba) uses a static permittivity of 9.8 to 10.3 by axis.", "p-type limit: not settled, since a calculation gave no energy for interstitial Si (4+), which might pin first. The structures that did settle put it at −0.66 eV or more, counted from the valence-band top into the gap. Only with the Fermi level at that value would the C vacancy (2+) cost nothing. This is with chemical potentials, counted from the elements at 0 K, of −0.60 eV for Si and 0.00 eV for C, in equilibrium with elemental C.", "In that growth, with the Fermi level at the valence-band top, the formation energies, in the order in which the donors would pin it, are 1.32 eV for the C vacancy (2+), 5.60 eV for interstitial C (2+), 2.91 eV for the C vacancy (+, spin 1/2) and 4.89 eV for interstitial C (+, spin 1/2). Where a defect costs more at a greater charge, by these energies it never takes that charge with the Fermi level in the gap. Around the C vacancy (2+), its 4 nearest Si (at first 1.89 Å away) move about 0.15 Å outwards.", "n-type limit: not settled, since a calculation gave no energy for the Si vacancy (4−), which might pin first. The structures that did settle put it at −2.25 eV or more, counted from the conduction-band bottom into the gap. Only with the Fermi level at that value would the C vacancy (2−) cost nothing. This is in the same growth.", "In that growth, with the Fermi level at the conduction-band bottom, the formation energies, in the order in which the acceptors would pin it, are 4.50 eV for the C vacancy (2−), 6.46 eV for interstitial C (2−), 4.65 eV for the C vacancy (−, spin 1/2) and 6.57 eV for interstitial C (−, spin 1/2). Around the C vacancy (2−), its 4 nearest Si (at first 1.89 Å away) move about 0.1 Å inwards.", "The C vacancy (4+), the C vacancy (3+), interstitial C (4+) and interstitial C (3+) are left out, since each doesn't hold that charge here, and takes electrons from the valence band or from distant atoms. The C vacancy (4−), the C vacancy (3−), interstitial C (4−) and interstitial C (3−) are left out, since each doesn't hold that charge here, and gives electrons to the conduction band or to distant atoms. Whether a defect holds a charge was tested only in PBEsol or r²SCAN, so a state that is left out might be held with the Fermi level between r²SCAN's band edge and HSE06's. One of the runs for each of interstitial C (2+), interstitial C (4+) and interstitial C (2−) gave no usable energy, so a cheaper form may have been missed. A hole or an electron in a wide orbital that is made of a band's own states is taken to move with that band's edge from r²SCAN to HSE06. The formation energies above include that change, which is 0.06 eV for the C vacancy (2−).", "The remaining notes are on the crystal's structure and ground state.", "One structure of this formula that might lie lower, SiC (a second form in space group R3m, with 98 atoms in its primitive cell), went uncalculated, so the energy above the hull may be too low."]}, "run_times": {"this_property": ["Our DFT code, r²SCAN single point (32 atoms, 64 k-points): 8 s on 4 vCPUs (AMD EPYC).", "Our DFT code, HSE06 single point (32 atoms, 64 k-points): 62 s on 16 vCPUs (AMD EPYC).", "Our DFT code, r²SCAN single point with band energies (32 atoms, 100 k-points, bands at 4 k-points): 11 s on 4 vCPUs (AMD EPYC).", "Our DFT code, r²SCAN DFPT Γ-point phonons, permittivity and Born charges with their ground state (32 atoms, 64 k-points, further k-points of its own for the field's response): 94 s on 16 vCPUs (AMD EPYC).", "pydefect, finite-size charge corrections, 46 runs: 3 to 7 s each on 4 vCPUs, summing to 3.7 min.", "Our DFT code, r²SCAN DFPT permittivity and Born charges with their ground state (32 atoms, 64 k-points, further k-points of its own for the field's response): 43 s on 16 vCPUs (AMD EPYC).", "Our DFT code, RPA@r²SCAN dielectric matrix at one q-point with its ground state (32 atoms, 9 k-points, 1,379 empty bands, 150 eV screening cutoff): 1.9 min on 16 vCPUs (AMD EPYC).", "Our DFT code, DD-RSH-CAM single point (32 atoms, 64 k-points): 1.8 min on 16 vCPUs (AMD EPYC).", "Its runs, timed or not, include those on the perfect crystal, and any on an element, but not those behind its hull of competing phases."]}}